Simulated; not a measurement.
{"formula": "MgBeS2", "space_group": "I-42d", "property": "point defect", "of": {"defect": "Li on Be's site"}, "method": {"name": "HSE06 supercell at one k-point, with the atoms held where r²SCAN left them after a search in PBEsol, and corrected for its size", "program": "VASP 6.6.1, with our DFT code for the band gap and the permittivities, and pydefect 0.10.1 for the correction", "known_error": "Only two deep acceptors' levels were checked, which were 0.06 and 0.13 eV deeper than measured; it binds localised holes less deeply than our study in r²SCAN, by up to 2 eV in the widest gaps."}, "notes": ["Charges from +3 to −1 were calculated, in a supercell of 48 atoms whose images lie 9.9 Å apart. There, at one mean-value k-point, away from Γ, VASP relaxed 17 defect structures with PBEsol, and then, with r²SCAN, the best at each charge that the defect held. A relaxation stops, often at its first step in the second functional, once it is predicted to gain under 4 meV more in the first or 8 meV in the second, and that gain is counted. One that runs out of steps may have up to 50 meV left. The size correction (after Kumagai and Oba) uses a static permittivity of 7.1 to 7.4 by axis.", "This Li has no valence electron left to give once the defect's charge is −1, so at +1 and +3 the further holes are on the host's atoms. Only the nearest neighbours are listed, so longer bonds may be left out.", "The remaining notes are on the crystal's structure and ground state.", "The gap in r²SCAN is typically 20 to 30% too narrow, by our tests."], "caution": "Some of these results are doubtful; see the notes after them.", "structure": {"cell": {"a": 5.361, "c": 10.105}, "sites": [["Mg", "4a", 0, 0, 0], ["Be", "4b", 0, 0, 0.5], ["S", "8d", 0.2986, 0.25, 0.125]], "relaxed_in": "r²SCAN", "starting_structure": "a calculated one from the Alexandria database"}, "values": {"host_band_gap_eV": 4.18, "stable_charges": null, "transition_levels": [{"charges": "+3/+1", "above_valence_band_eV": null, "below_conduction_band_eV": null}, {"charges": "+1/-1", "above_valence_band_eV": null, "below_conduction_band_eV": null}]}, "ground_state": {"method": "r²SCAN", "program": "our DFT code", "energy_above_hull_meV_per_atom": 63, "magnetic_order": "none"}, "notes_on_the_results": {"notes": ["VASP then ran HSE06 on four of the defect's structures and on the perfect cell, with the atoms held. Those are the states that were stable in r²SCAN or might become so, and the hybrid hasn't tested any other charge. The valence-band top is the perfect cell's highest level, moved by r²SCAN's step from its k-point to the true top, and the gap of 4.2 eV is HSE06's by our DFT code.", "As the Fermi level rises through the gap, the defect's charge seems to go from +3 to +1, then −1. (+3/+1) isn't settled: at a charge of +2, no state was found that holds its electron, but with a calculated band mass of 0.41 free-electron masses that would be bound too tightly for a hydrogen-like model. Whatever that state's energy, the charges +3 and +1 cross 0.03 eV above the valence-band top and 4.16 eV below the conduction-band bottom. The charge of +1 may not be stable at all, since the state at a charge of +2 may lie lower. (+1/−1) isn't settled: at a charge of 0, the study in r²SCAN, with self-interaction taken out, traps its hole, and the hybrid binds it less than that study does, and by under 0.6 eV if at all, on a structure from that study. Whatever that state's energy, the charges +1 and −1 cross 0.58 eV above the valence-band top and 3.60 eV below the conduction-band bottom, so the acceptor level is at least that deep. The charge of +1 may not be stable at all, since the state at a charge of 0 may lie lower.", "Counting from the valence-band top, the study from r²SCAN's energies, in the same gap, has (0/−1) at 1.04 eV. That study's energy at a charge of 0 isn't plain r²SCAN's, whose self-interaction tends to spread a carrier. The trapped hole's energy is taken from its orbital, as calculated in the same structure without that carrier.", "At a charge of −1, it has 4 S at 2.33 Å, where Be had 4 S at 2.13 Å. At a charge of +1, it has 4 S at 2.22 to 2.37 Å, where Be had 4 S at 2.13 Å, and lies 0.4 Å off the site, and 2 S atoms have moved 0.8 Å off their sites, and two S have formed a bond of 2.13 Å. At a charge of +3, it has 4 S at 2.25 to 2.67 Å, where Be had 4 S at 2.13 Å, and lies 0.7 Å off the site, and one S atom has moved 1.2 Å away from the defect's site, and two S have formed a bond of 2.10 Å.", "With self-interaction taken out, the study in r²SCAN traps a hole 1.04 eV from the valence-band top, at a charge of 0. Methods can differ by half an eV or more on such a carrier, even on one structure.", "These further numbers aren't settled. A state at a charge of 0 isn't counted, since a carrier is bound less than in r²SCAN with its self-interaction taken out. If it is counted, then by HSE06's own states, at +3, +1, 0 and −1, the metastable (0/−1) lies 0.57 eV above the valence-band top.", "No starting structure put a second hole into the first one's distortion, so a state with two may lie lower than any here, which would deepen its level or add one.", "HSE06 often makes so wide a gap too narrow, by a few tenths of an eV or, in the widest, by over 2 eV, so levels may lie further from one edge or both than is given, and one just inside the true gap may be missed."]}, "run_times": {"this_property": ["Our DFT code, r²SCAN single point (8 atoms, 75 k-points): 3 s on 4 vCPUs (Intel Xeon 6975P-C).", "Our DFT code, HSE06 single point (8 atoms, 32 k-points): 5 s on 16 vCPUs (AMD EPYC).", "Our DFT code, r²SCAN single point with band energies (8 atoms, 147 k-points, bands at 4 k-points): 3 s on 4 vCPUs (Intel Xeon 6975P-C).", "Our DFT code, r²SCAN DFPT Γ-point phonons, permittivity and Born charges with their ground state (8 atoms, 75 k-points, further k-points of its own for the field's response): 24 s on 4 vCPUs (AMD EPYC).", "pydefect, finite-size charge corrections, 26 runs: 1 to 3 s each on 4 vCPUs (AMD EPYC), summing to 54 s.", "Its runs, timed or not, include those on the perfect crystal, and the semilocal search for the defect's structures."]}}